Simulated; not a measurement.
{"material": "amorphous SiO₂/largely crystalline HfO₂ with an oxide layer of 75% Sn and 25% Sr", "family": "dipole layers between amorphous silica and largely crystalline hafnia", "design": {"dopant": "Sr", "codopant": "Sn", "share": 75}, "added_cations_1e14_per_cm2": {"Sn": 5.44, "Sr": 1.81}, "method": "Learned potentials made this structure. NEP89 quenched the two films, and PET-MAD relaxed them, and then, with every mass set to 25 u, melted the middle of the stack at 5000 K, held it at 3200 K for 4.5 ps, cooled it to 1400 K in 9 ps and then to 100 K, and relaxed it. r²SCAN at 500 eV (PAW, Γ point, dipole correction) then relaxed it for up to 12 steps, towards 0.12 eV/Å. Atoms tagged 0 stayed where the potentials put them, and those tagged 2 moved as one body. The undoped stacks' and crystalline oxides' values were calculated beforehand in the DFT code, with the same PAW files. A threshold shift is the vacuum step of a blank, which is the same stack with a layer of HfO₂, less this stack's.", "check_against_measurements": "This method missed its check: for six elements, differences between mean shifts were 0.32 V off, where 0.25 was allowed and predicting no change gives 0.44. That supports a large change's direction, and not its size. The other quantities are unchecked. No measured shift was compared for Sn. Measured with Sr alone, in other stacks: the most negative of five caps of unknown dose (Kirsch et al., Applied Physics Letters, 2008), whose shifts were 0.25 to 0.6 V in size (Sivasubramani et al., VLSI Symposium 2007).", "limits": "There is no silicon channel, gate metal or fixed charge, and the layer was put at the interface by hand. The potentials have no explicit long-range electrostatics. PET-MAD's energies favour large dipoles more than r²SCAN's do, so it probably exaggerates differences between layers. The slab's free faces can set its gap. The melt's height is fixed by an assumed volume for each oxide, which the added thickness mostly repeats.", "note": "This is one small glass. Its step scatters from glass to glass by 0.6 to 1.2 V, depending on the layer, so only the mean of many is a prediction. A state's shares are as the DFT code divides it among the atoms, and another division would give other shares.", "zero_of_the_shifts": "The blank only adds HfO₂ to HfO₂, which should shift nothing, yet its vacuum step lies 0.26 ± 0.05 V from that of the stack with no layer, for an unknown cause. So the zero of these shifts is unsure by about that much, and those from the blank were mostly more negative than the measured ones.", "threshold_shift_of_all_cells_V": {"mean": -0.288, "standard_error": 0.073, "cells": 123, "mean_from_the_stack_with_no_layer": -0.022}, "r2SCAN": {"vacuum_step_hafnia_less_silica_eV": -0.601, "slab_gap_eV": 3.06, "highest_filled_state_shares": {"O": 0.96, "Si": 0.0, "Hf": 0.02, "Sr": 0.0, "Sn": 0.01}, "lowest_empty_state_shares": {"O": 0.59, "Si": 0.03, "Hf": 0.08, "Sr": 0.01, "Sn": 0.3}, "threshold_shift_V": -0.426, "largest_force_left_eV_per_angstrom": 0.118, "dopants": {"Sn": {"effective_coordination_number": 5.2, "oxygen_bond_angstrom": 2.033, "share_of_its_oxygens_on_Si": 0.17, "share_of_its_oxygens_on_Hf": 0.67}, "Sr": {"effective_coordination_number": 5.6, "oxygen_bond_angstrom": 2.512, "share_of_its_oxygens_on_Si": 0.29, "share_of_its_oxygens_on_Hf": 0.64}}, "Si_O_Si_bridges": 46, "oxygens_on_one_Si": 4, "O_O_bonds": 0}, "structure_from_the_learned_potentials": {"cell_angstrom": [10.5, 10.5, 29.0], "elements": "O Si O Si O O O O O O Si O Si O O O O Si O Si O O O Si O O Si O O O O Si Si Si O O Si O Si O O O O O O O Si Si Si O Si O Si Si O Si O O O O Si O Si Si O O O O O O Si O O Hf O O O O O O O Hf O O Hf O O Hf Hf Hf Hf O O O O O Hf O O O O O Hf O Hf Hf Hf O Hf O Hf Hf O O O Hf O Hf Hf O O O O Hf O O O O O O Hf O O Hf O O Hf O O Hf Hf O O O O Sr O O Sn O Sn Sn Sn O Sr O O O O Sn O Sn O O O O", "tags": "1000110001011011010110111001100111110001110011100010011110000100000001001121121222111222111222112121122121211221121121122122122221122211211222111111111111111111111111", "positions_angstrom": [[0.937, 3.288, 10.061], [8.499, 0.38, 6.322], [6.005, 5.307, 7.914], [9.253, 5.872, 6.857], [6.924, 2.312, 12.048], [7.092, 3.484, 9.65], [2.183, 1.842, 8.102], [8.112, 10.235, 7.765], [0.698, 2.908, 6.182], [6.271, 9.05, 9.29], [9.8, 2.844, 7.029], [9.321, 5.559, 10.488], [0.97, 1.913, 9.186], [5.594, 0.103, 7.295], [2.71, 3.556, 11.787], [8.96, 1.587, 10.766], [1.512, 9.627, 7.771], [6.42, 8.218, 10.664], [10.091, 1.973, 8.366], [8.734, 6.835, 9.686], [4.535, 4.111, 9.881], [7.318, 10.379, 5.31], [6.618, 0.988, 9.688], [3.898, 4.629, 11.322], [7.448, 8.876, 11.785], [7.854, 5.862, 6.024], [1.434, 7.113, 6.007], [9.881, 9.94, 12.167], [2.818, 8.304, 9.748], [1.994, 0.681, 5.742], [9.397, 4.352, 7.395], [9.066, 8.546, 11.794], [10.268, 0.866, 11.434], [1.079, 3.432, 11.678], [9.364, 7.115, 12.606], [2.532, 8.33, 12.431], [5.011, 2.874, 6.107], [5.503, 6.865, 5.806], [4.252, 7.87, 5.814], [7.157, 6.854, 10.15], [1.147, 7.394, 15.176], [0.854, 0.651, 10.216], [9.069, 6.907, 8.12], [4.816, 9.271, 5.098], [9.438, 8.198, 10.252], [3.255, 6.087, 11.111], [7.604, 3.174, 13.325], [2.5, 8.381, 8.163], [2.096, 2.129, 6.498], [8.59, 2.023, 6.299], [3.347, 7.718, 11.196], [5.71, 4.23, 5.526], [5.738, 3.947, 8.79], [9.395, 5.506, 12.124], [8.16, 4.608, 12.724], [7.451, 2.127, 10.495], [0.3, 4.683, 12.354], [1.685, 7.072, 7.627], [0.053, 6.23, 5.889], [9.991, 10.393, 6.016], [1.025, 9.971, 6.241], [4.954, 4.429, 12.514], [6.66, 10.376, 8.477], [6.28, 5.552, 6.313], [3.852, 8.416, 7.281], [5.303, 1.534, 5.225], [3.381, 3.003, 6.073], [5.571, 2.79, 7.651], [1.128, 8.597, 5.412], [6.01, 2.772, 18.646], [5.718, 0.02, 5.672], [2.946, 6.941, 5.322], [1.078, 2.655, 20.012], [6.644, 1.184, 19.755], [6.483, 9.284, 22.082], [9.992, 3.054, 18.124], [1.285, 8.04, 20.05], [6.481, 4.037, 22.083], [3.067, 3.314, 18.659], [8.234, 3.711, 23.894], [8.233, 8.962, 23.895], [4.731, 5.151, 22.377], [7.906, 3.078, 16.784], [1.262, 0.158, 20.139], [9.926, 1.455, 19.704], [9.982, 9.285, 22.078], [1.24, 1.268, 23.842], [8.232, 10.4, 22.368], [1.15, 4.167, 18.527], [2.815, 1.551, 19.76], [8.184, 4.177, 18.681], [9.985, 1.31, 21.887], [4.734, 1.268, 23.841], [2.979, 4.038, 22.084], [4.704, 0.572, 20.085], [8.219, 2.602, 19.943], [4.733, 10.398, 22.369], [3.73, 6.015, 17.982], [1.23, 3.708, 23.902], [8.81, 2.425, 14.108], [4.958, 8.07, 11.322], [6.482, 6.561, 21.892], [2.982, 7.814, 23.473], [9.678, 5.552, 18.248], [2.982, 2.562, 23.469], [2.564, 1.256, 15.776], [9.982, 2.564, 23.47], [6.345, 3.118, 14.391], [1.234, 9.551, 18.277], [1.228, 8.962, 23.896], [1.232, 5.149, 22.376], [10.104, 6.893, 19.8], [3.531, 5.778, 14.753], [2.985, 1.315, 21.881], [3.367, 2.659, 14.436], [3.088, 7.038, 19.76], [4.728, 3.709, 23.897], [6.524, 6.982, 19.72], [8.353, 9.077, 17.93], [9.985, 4.034, 22.082], [8.225, 1.272, 23.839], [1.266, 5.423, 20.088], [1.238, 6.521, 23.845], [1.231, 10.401, 22.368], [8.262, 0.085, 20.255], [2.987, 6.564, 21.889], [2.981, 9.289, 22.087], [9.982, 6.56, 21.892], [8.234, 6.52, 23.847], [8.25, 5.411, 20.32], [4.8, 4.431, 18.462], [6.48, 1.311, 21.883], [4.733, 8.958, 23.895], [6.483, 7.812, 23.474], [2.638, 0.656, 17.984], [5.03, 3.848, 16.488], [9.982, 7.817, 23.471], [0.987, 2.481, 15.99], [4.748, 8.007, 19.999], [6.48, 2.563, 23.467], [8.234, 5.15, 22.374], [4.732, 6.518, 23.851], [10.346, 8.022, 17.986], [2.674, 8.165, 17.969], [1.337, 5.551, 17.007], [4.708, 9.479, 17.55], [6.569, 8.218, 18.139], [0.536, 2.018, 12.331], [6.182, 2.112, 16.603], [3.788, 8.347, 15.486], [2.839, 6.754, 16.324], [2.235, 8.92, 14.382], [9.677, 3.166, 15.783], [9.91, 0.105, 18.186], [4.239, 1.49, 12.653], [9.475, 5.074, 15.367], [8.4, 7.958, 19.741], [6.954, 0.43, 17.789], [4.673, 0.974, 16.1], [4.562, 4.195, 14.538], [4.69, 5.366, 20.269], [10.074, 6.682, 16.354], [2.677, 0.279, 13.934], [1.512, 9.977, 16.101], [8.597, 8.045, 16.249], [6.604, 5.446, 18.336]]}, "structure_after_r2SCAN": {"cell_angstrom": [10.5, 10.5, 29.0], "elements": "O Si O Si O O O O O O Si O Si O O O O Si O Si O O O Si O O Si O O O O Si Si Si O O Si O Si O O O O O O O Si Si Si O Si O Si Si O Si O O O O Si O Si Si O O O O O O Si O O Hf O O O O O O O Hf O O Hf O O Hf Hf Hf Hf O O O O O Hf O O O O O Hf O Hf Hf Hf O Hf O Hf Hf O O O Hf O Hf Hf O O O O Hf O O O O O O Hf O O Hf O O Hf O O Hf Hf O O O O Sr O O Sn O Sn Sn Sn O Sr O O O O Sn O Sn O O O O", "tags": "1000110001011011010110111001100111110001110011100010011110000100000001001121121222111222111222112121122121211221121121122122122221122211211222111111111111111111111111", "positions_angstrom": [[0.953, 3.313, 10.037], [8.499, 0.38, 6.322], [6.005, 5.307, 7.914], [9.253, 5.872, 6.857], [7.042, 2.375, 11.993], [7.1, 3.504, 9.628], [2.183, 1.842, 8.102], [8.112, 10.235, 7.765], [0.698, 2.908, 6.182], [6.271, 9.061, 9.298], [9.8, 2.844, 7.029], [9.453, 5.656, 10.485], [0.976, 1.93, 9.183], [5.594, 0.103, 7.295], [2.754, 3.646, 11.713], [9.016, 1.608, 10.716], [1.512, 9.627, 7.771], [6.463, 8.234, 10.672], [10.091, 1.973, 8.366], [8.794, 6.893, 9.694], [4.499, 4.155, 9.803], [7.318, 10.379, 5.31], [6.661, 1.006, 9.668], [3.885, 4.738, 11.219], [7.487, 8.93, 11.77], [7.854, 5.862, 6.024], [1.434, 7.113, 6.007], [9.925, 10.008, 12.177], [2.874, 8.371, 9.712], [1.994, 0.681, 5.742], [9.397, 4.352, 7.395], [9.11, 8.626, 11.784], [10.317, 0.916, 11.425], [1.132, 3.479, 11.65], [9.445, 7.212, 12.589], [2.569, 8.565, 12.297], [5.011, 2.874, 6.107], [5.503, 6.865, 5.806], [4.252, 7.87, 5.814], [7.222, 6.884, 10.164], [1.274, 7.799, 14.856], [0.889, 0.672, 10.209], [9.069, 6.907, 8.12], [4.816, 9.271, 5.098], [9.46, 8.287, 10.23], [3.214, 6.186, 11.06], [7.71, 3.302, 13.219], [2.5, 8.381, 8.163], [2.096, 2.129, 6.498], [8.59, 2.023, 6.299], [3.386, 7.813, 11.163], [5.71, 4.23, 5.526], [5.738, 3.947, 8.79], [9.502, 5.606, 12.127], [8.203, 4.735, 12.616], [7.518, 2.146, 10.438], [0.375, 4.735, 12.343], [1.685, 7.072, 7.627], [0.053, 6.23, 5.889], [9.991, 10.393, 6.016], [1.025, 9.971, 6.241], [5.038, 4.595, 12.326], [6.66, 10.376, 8.477], [6.28, 5.552, 6.313], [3.852, 8.416, 7.281], [5.303, 1.534, 5.225], [3.381, 3.003, 6.073], [5.571, 2.79, 7.651], [1.128, 8.597, 5.412], [6.172, 3.254, 18.34], [5.718, 0.02, 5.672], [2.946, 6.941, 5.322], [1.27, 3.129, 19.658], [6.832, 1.668, 19.421], [6.674, 9.816, 21.728], [10.14, 3.545, 17.82], [1.44, 8.531, 19.706], [6.671, 4.57, 21.73], [3.268, 3.746, 18.306], [8.424, 4.243, 23.54], [8.423, 9.495, 23.541], [4.921, 5.684, 22.023], [8.03, 3.634, 16.479], [1.439, 0.65, 19.802], [10.098, 1.942, 19.37], [10.172, 9.818, 21.725], [1.43, 1.801, 23.488], [8.422, 10.932, 22.015], [1.368, 4.594, 18.167], [3.0, 2.005, 19.419], [8.33, 4.671, 18.366], [10.175, 1.843, 21.534], [4.924, 1.801, 23.487], [3.17, 4.571, 21.73], [4.89, 1.051, 19.747], [8.389, 3.096, 19.614], [4.924, 10.931, 22.016], [3.881, 6.462, 17.628], [1.42, 4.241, 23.548], [8.914, 2.609, 14.038], [5.006, 8.055, 11.317], [6.673, 7.094, 21.538], [3.172, 8.347, 23.12], [9.784, 6.049, 17.833], [3.172, 3.094, 23.115], [2.692, 1.679, 15.548], [10.173, 3.097, 23.116], [6.395, 3.296, 14.201], [1.379, 9.994, 17.961], [1.418, 9.494, 23.542], [1.422, 5.682, 22.023], [10.267, 7.366, 19.43], [3.765, 6.269, 14.406], [3.175, 1.848, 21.528], [3.423, 3.114, 14.279], [3.25, 7.516, 19.404], [4.918, 4.241, 23.544], [6.719, 7.515, 19.362], [8.553, 9.535, 17.506], [10.176, 4.566, 21.729], [8.415, 1.804, 23.485], [1.452, 5.914, 19.686], [1.429, 7.054, 23.492], [1.421, 10.934, 22.015], [8.447, 0.595, 19.916], [3.177, 7.097, 21.536], [3.171, 9.822, 21.733], [10.172, 7.093, 21.538], [8.424, 7.053, 23.494], [8.473, 5.945, 19.964], [4.971, 4.919, 18.166], [6.671, 1.844, 21.529], [4.924, 9.491, 23.541], [6.673, 8.345, 23.12], [2.827, 1.069, 17.655], [5.244, 4.339, 16.203], [10.173, 8.35, 23.117], [1.166, 2.95, 15.836], [4.922, 8.5, 19.587], [6.67, 3.096, 23.113], [8.424, 5.683, 22.02], [4.923, 7.051, 23.498], [10.512, 8.472, 17.613], [2.824, 8.611, 17.622], [1.508, 5.966, 16.646], [4.88, 9.915, 17.225], [6.775, 8.689, 17.737], [0.561, 2.082, 12.308], [6.348, 2.564, 16.299], [3.887, 8.826, 15.173], [2.992, 7.195, 15.972], [2.282, 9.378, 14.136], [9.842, 3.578, 15.564], [10.071, 0.572, 17.859], [4.57, 1.797, 12.683], [9.719, 5.447, 14.949], [8.592, 8.483, 19.357], [7.157, 0.926, 17.425], [4.832, 1.42, 15.789], [4.658, 4.598, 14.328], [4.837, 5.877, 19.932], [10.227, 7.075, 15.991], [2.785, 0.707, 13.686], [1.557, 10.425, 15.809], [8.8, 8.482, 15.836], [6.758, 5.944, 18.043]]}, "run_times": ["melt and quench of 2 cells with the learned potential PET-MAD, 64 runs (166 atoms): 2,169 to 5,450 s each on 4 vCPUs (AMD EPYC, Intel Xeon).", "r²SCAN relaxation, 127 runs (166 atoms): 110 to 1,096 s each on 16 vCPUs (AMD EPYC, Intel Xeon).", "HSE06 single point, 4 runs (166 atoms): 696 to 1,161 s each on 16 vCPUs (Intel Xeon)."]}